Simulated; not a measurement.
{"formula": "Rb2CrSnBr6", "space_group": "I4/mmm", "property": "orbital make-up of the electronic states", "method": {"name": "r²SCAN+U+rVV10 (U = 1 eV on Cr), with Löwdin's projections of the states", "program": "our DFT code", "known_error": "In our tests on eleven compounds of Cr to Ni, VASP's U, which acts on other orbitals than our DFT code's, gave the d states 1 to 9 points more of the valence edge, in one made the lowest empty state another band's, and moved the d states' centre up by up to 0.4 eV and the anion's p down by up to 0.6 in the five where those were compared, while another choice of orbitals often changes a share by 10 to 60% of itself."}, "notes": ["Our DFT code projects the states on free atoms' orbitals, made orthogonal by Löwdin's method, and our own script averages over energy, so counts and shares are approximate.", "A shell's centre is the mean energy of the middle 80% of its filled states, over all its element's atoms, and its marks are the means around their 10% and 90% points. Its count includes its share of the bonds, so a formally empty shell has one too.", "Energies are from the Fermi level, and states are counted down to −17 eV. A shell may have gaps between its marks, so its centre is a mean and needn't be a level. Weight in a distant band can pull a mark far out, and the centre too.", "The U lowers the filled states of the shell that it acts on and raises the empty ones, so these figures depend on its size.", "Densities of states are of both spins, and are converged to about 5%, except beside narrow peaks and in dips. Those at the Fermi level are averaged over about 0.1 eV, so beside a steep edge they take in its tail.", "The empty d shell of Rb isn't projected on, though those of Ca, Sr and Ba are. So the other atoms' figures take in part of that weight, and can read up to about a fifth higher than they would beside one of those three.", "The rest of the states lies in shells that aren't named, such as most elements' outer s, or in no orbital, as between the atoms. Most metals' empty p shells aren't projected on, so their neighbours' counts and shares take in part of that weight.", "These states are calculated without spin–orbit coupling, which would split Br 4p, Rb 4p and Sn 5p.", "The remaining notes are on the crystal's structure and ground state.", "r²SCAN+U+rVV10 can choose the wrong magnetic order, or give one to a crystal that really has none.", "With a U, an order of the d orbitals can distort a crystal far more than it really does."], "caution": "The crystal's structure or ground state is in some doubt; see the notes after the results.", "values": {"filled_shells": {"Rb 4p": {"electrons_per_atom": 6.0, "centre_eV": -11.91, "lower_mark_eV": -11.9, "upper_mark_eV": -11.9}, "Cr 3d": {"electrons_per_atom": 4.7, "centre_eV": -2.59, "lower_mark_eV": -4.8, "upper_mark_eV": -0.9}, "Sn 5s": {"electrons_per_atom": 1.9, "centre_eV": -6.36, "lower_mark_eV": -9.6, "upper_mark_eV": -1.8}, "Sn 5p": {"electrons_per_atom": 1.5, "centre_eV": null, "lower_mark_eV": null, "upper_mark_eV": -2.8}, "Br 4p": {"electrons_per_atom": 5.5, "centre_eV": -3.75, "lower_mark_eV": -5.4, "upper_mark_eV": -2.6}}, "states_at_the_fermi_level_per_eV_per_atom": 0.14, "mean_states_per_eV_per_atom_in_ranges_from_the_fermi_level": {"−1.5 to 0 eV": 0.067, "−0.3 to 0 eV": 0.087, "0 to 0.3 eV": 0.17, "0 to 1.5 eV": 0.068}, "shares_at_the_fermi_level_percent": {"Cr 3d": 57, "Br 4p": 20, "Sn 5p": 11, "Sn 5s": 4, "the rest": 8}, "states_at_the_fermi_level_per_eV_per_atom_of_its_element": {"Cr 3d": 0.81, "Sn 5s": 0.056, "Sn 5p": 0.16, "Br 4p": 0.049}}, "structure": {"cell": {"a": 7.822, "c": 10.86}, "sites": [["Rb", "4d", 0, 0.5, 0.25], ["Cr", "2a", 0, 0, 0], ["Sn", "2b", 0, 0, 0.5], ["Br", "4e", 0, 0, 0.2352], ["Br", "8h", 0.2409, 0.2409, 0]], "relaxed_in": "r²SCAN+U+rVV10 (U = 1 eV on Cr)", "starting_structure": "a calculated one from the Open Quantum Materials Database"}, "ground_state": {"method": "r²SCAN+U+rVV10", "program": "our DFT code", "energy_above_hull_meV_per_atom": 54, "magnetic_order": "antiferromagnetic"}, "notes_on_the_results": {"notes": ["Part of Sn 5p lies far down, among the s bands, which pull its lower mark down to −16.0 eV, and can pull its centre too, which comes out at −6.60 eV, so neither is given as a value.", "Within 1.5 eV of the Fermi level the density of states, per eV and atom and averaged over about 0.1 eV, is highest (0.19) at −0.60 eV. It stays above half of that from −0.78 to −0.33 eV. Unaveraged, it is under 0.002, as in a gap or a very light band, from about −1.58 to −0.88 eV.", "The remaining notes are on the crystal's structure and ground state.", "The crystal's relaxation began in space group Fm-3m with 10 atoms in the primitive cell, and didn't keep that symmetry.", "Against the structure on which the magnetic orders were first compared, the lowest one's relaxation strains the crystal by up to 1.1% and shifts atoms by up to 0.04 Å.", "The electrons with a U may settle in several states, and this is the lowest that a search found in this cell.", "The crystal comes out as a metal with its U, which suits insulators: a U favours moments, and an order of charges or orbitals that would open a gap can be missed."]}, "run_times": {"this_property": ["Our DFT code, r²SCAN+U+rVV10 single point with density of states (20 atoms, 100 k-points, 486-point k-mesh for the density of states, spin-polarised): 3.2 min on 16 vCPUs (Intel Xeon)."]}}